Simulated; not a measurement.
{"formula": "C10H5IO3", "space_group": "P-1", "property": "effective masses", "method": {"name": "r²SCAN+rVV10 without spin–orbit coupling or phonons, as the bare bands' conductivity masses, averaged over each edge's carriers at 300 K", "program": "The DFT code and BoltzTraP2 26.3.1"}, "notes": ["A carrier's mass is the harmonic mean over directions.", "The distance to the next band is the least at one k-point, among the states within 0.1 eV of the edge.", "Spin–orbit coupling on its heavy atoms can change the masses markedly.", "Values are capped at 50 mₑ. A heavier mass is only rough, and the interpolation's noise can make it far too light.", "Coordinates of k are in the reciprocal axes of the conventional cell.", "The remaining notes are on the crystal's structure and ground state.", "In a crystal of molecules, the gap in r²SCAN+rVV10 was typically 35 to 45% narrower than by G₀W₀ in our tests."], "caution": "Some of these results are doubtful; see the notes after them.", "values": {"electron_mass_mₑ": 8.7, "electron_masses_by_direction_mₑ": {"at 10° from b": 4.7, "at 15° from the normal to the ab plane": 9.9, "at 14° from the normal to the bc plane": 32}, "electron_density_of_states_mass_mₑ": 13, "effective_density_of_conduction_states_at_300_K_per_cm3": 1.2e+21, "conduction_bottom_at": "near k = (0.35, 0.22, 0.49)", "distance_to_the_next_conduction_band_eV": 0.0, "hole_mass_mₑ": 3.6, "hole_masses_by_direction_mₑ": {"at 5° from b": 1.5, "at 3° from [10−1]": 6.5, "at 30° from [1−11]": "over 50"}, "hole_density_of_states_mass_mₑ": 6.6, "effective_density_of_valence_states_at_300_K_per_cm3": 4.3e+20, "valence_top_at": "zone-boundary point k = (0.5, 0, 0)", "distance_to_the_next_valence_band_eV": 0.35}, "structure": {"cell": {"a": 6.511, "b": 6.634, "c": 10.384, "alpha": 78.75, "beta": 86.43, "gamma": 76.54}, "sites": [["C", "2i", 0.0146, 0.3273, 0.1628], ["C", "2i", 0.0359, 0.1705, 0.7979], ["C", "2i", 0.0436, 0.2854, 0.3054], ["C", "2i", 0.0818, 0.739, 0.4655], ["C", "2i", 0.1302, 0.1996, 0.5702], ["C", "2i", 0.1382, 0.6947, 0.6051], ["C", "2i", 0.1775, 0.7669, 0.2361], ["C", "2i", 0.1901, 0.1527, 0.7006], ["C", "2i", 0.2371, 0.7222, 0.3661], ["C", "2i", 0.2435, 0.2298, 0.3522], ["H", "2i", 0.0819, 0.1399, 0.8997], ["H", "2i", 0.1505, 0.6127, 0.869], ["H", "2i", 0.3558, 0.1066, 0.7249], ["H", "2i", 0.3833, 0.2208, 0.2892], ["H", "2i", 0.401, 0.6689, 0.3947], ["O", "2i", 0.1596, 0.2989, 0.0833], ["O", "2i", 0.291, 0.1854, 0.4784], ["O", "2i", 0.3227, 0.647, 0.6408], ["I", "2i", 0.4069, 0.7392, 0.0869]], "relaxed_in": "r²SCAN+rVV10", "starting_structure": "a measured one from the Crystallography Open Database"}, "ground_state": {"method": "r²SCAN+rVV10", "program": "dft", "energy_above_hull_meV_per_atom": 308, "magnetic_order": "none"}, "notes_on_the_results": {"notes": ["Holes, whose edge lies at the zone-boundary point k = (0.5, 0, 0): 1.46 mₑ at 5° from b, 6.52 at 3° from [10−1] and 210 at 30° from [1−11], with a harmonic mean of 3.56. Their density-of-states mass, with all bands and valleys, is 6.62 mₑ. At the edge's own wavevector, the next band lies 0.54 eV lower. Among the states within 0.1 eV of the edge, that vertical distance falls to about 0.35 eV.", "HSE06 puts the valence top at zone-boundary point k = (0, 0, 0.5), so the holes' masses may differ from these."], "on_the_method": {"known_error": "We have no test on crystals of molecules or on bands as narrow as its electrons' and holes', whose masses depend strongly on the functional, and whose real carriers often hop as small polarons."}}, "run_times": {"this_property": ["r²SCAN+rVV10 single point with band energies, 6 runs (38 atoms, 24 k-points): from 10 s (bands at 1 k-point) to 78 s (bands at 320 k-points) on 16 vCPUs (Intel Xeon), summing to 3.4 min.", "BoltzTraP2, band interpolation and Boltzmann transport (38 atoms, 6 bands, 353 irreducible k-points): 5 s on 4 vCPUs (Intel Xeon).", "Together these used 54 vCPU-minutes."]}}